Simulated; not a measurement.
{"formula": "Ti5NbO12", "space_group": "C2/m", "property": "surface energy and work function", "of": {"face": "(0 1 0)", "termination": "3 O, with Ti5NbO6 at 1.29 Å beneath it as cut"}, "method": {"name": "r²SCAN on a slab", "program": "dft", "known_error": "In our r²SCAN tests on four faces of Fe and Ni, work functions were 0.25 to 1.0 eV too low, and Fe's mean surface energy matched measurement; other magnets' are untested."}, "notes": ["The slab was started in the crystal's magnetic order, and no other was tried at the face.", "The surface stress is rough: in our test on one face of a metal, it went from 0.8 to 1.9 N/m with the mesh and the thickness.", "The cut breaks 10.3 Ti–O (1.99 to 2.00 Å) bonds per nm², for the two new faces together.", "The slab's atoms weren't shaken in DFT, so any distortion that orders the orbitals at the face may have been missed. In our tests with a U on six faces whose ions have a choice of orbitals, shaking lowered two surface energies, by 12 and 23%.", "The slab is bare and stoichiometric. A learned potential (PET-OMat) chose its cut and starting positions, from which r²SCAN relaxed it. A reconstruction may have been missed, and no other thickness was tried.", "The remaining notes are on the crystal's structure and ground state.", "Without a U, r²SCAN can turn an insulating oxide or halide with moments into a metal.", "r²SCAN can give a metal moments that are too large, or that the real one lacks, and can choose the wrong order."], "caution": "Some of these results are doubtful; see the notes after them.", "values": {"surface_energy_J_per_m2": 0.6, "work_function_eV": 4.86, "tensile_surface_stress_averaged_over_directions_N_per_m": 2.0, "outer_atoms_move_out_from_slab_middle_A": {"O": 0.06}}, "structure": {"cell": {"a": 8.843, "b": 6.575, "c": 7.188, "beta": 113.24}, "sites": [["Ti", "2a", 0, 0, 0], ["Ti", "4i", 0.3377, 0, 0.3268], ["Ti", "4i", 0.3385, 0, 0.8374], ["Nb", "2c", 0, 0, 0.5], ["O", "4g", 0, 0.3044, 0], ["O", "4i", 0.1021, 0, 0.2958], ["O", "4i", 0.2311, 0, 0.0349], ["O", "4i", 0.4341, 0, 0.6289], ["O", "8j", 0.1682, 0.1973, 0.6681]], "relaxed_in": "r²SCAN", "starting_structure": "a calculated one from the Materials Project", "slab": {"atoms": 72, "thickness_A": 13.1, "surface_cell": {"a": 7.19, "b": 8.84, "gamma": 113.2}}}, "ground_state": {"method": "r²SCAN", "program": "dft", "energy_above_hull_meV_per_atom": 12, "magnetic_order": "ferromagnetic", "kind_of_order_is_decided_in_this_method": false}, "notes_on_the_results": {"notes": ["In r²SCAN+U (U = 1.4 eV on Ti) the crystal is a metal. Here it's relaxed and cut without the U, which our slabs keep only for closed shells, or for magnets with a clear gap. The slab's d or f electrons may still have settled in other orbitals than the crystal's, which isn't checked directly.", "The remaining notes are on the crystal's structure and ground state.", "The magnetic order is undecided, since the lowest states are too close to rank with confidence.", "The ground state's Fermi level lies about 0.3 eV above a gap of about 2.3 eV, with 1 electron between them for every 18 atoms."]}, "run_times": {"this_property": ["The learned potential PET-OMat, first guess at the structure, which DFT may not use (18 atoms): 8 s on 4 vCPUs (AMD EPYC).", "The learned potential PET-OMat, screening and relaxations of candidate slabs, 4 runs: from 65 s (at most 96 atoms, 1 face) to 5.0 min (at most 96 atoms, 14 faces) on 16 vCPUs, summing to 13 min.", "r²SCAN relaxation in a fixed cell (72 atoms, 30 k-points, spin-polarised, cell with vacuum, 7 steps): 3.7 min on 16 vCPUs (Intel Xeon).", "r²SCAN single point, 2 runs (spin-polarised): 6 s (18 atoms, 1,120 k-points) and 8 s (72 atoms, 56 k-points, cell with vacuum) on one H100 GPU.", "r²SCAN single point (18 atoms, 1,120 k-points, spin-polarised): 2.0 min on 16 vCPUs (Intel Xeon).", "r²SCAN relaxation in a fixed cell, 2 runs (spin-polarised, cell with vacuum): 3.4 min (72 atoms, 21 k-points, 7 steps) and 4.4 min (54 atoms, 35 k-points, 9 steps) on 16 vCPUs (AMD EPYC).", "r²SCAN single point, 3 runs (spin-polarised): from 3.3 min (72 atoms, 40 k-points, cell with vacuum) to 4.4 min (54 atoms, 80 k-points, cell with vacuum) on 16 vCPUs (AMD EPYC), summing to 12 min.", "Together these used 10 vCPU-hours and 14 s of an H100.", "These runs were for 3 cuts of its faces together."]}}